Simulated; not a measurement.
{"formula": "MnPdCl6", "space_group": "P-31m", "property": "Bader charges", "method": {"name": "r²SCAN+U+rVV10 (U = 1.7 eV on Mn), with Bader's analysis of the density", "program": "our DFT code", "known_error": "In our tests on over 100 crystals, our DFT code's and VASP's mean charges of an element differed by 0.01 e in the median, and by about 0.3 e at most, in perchlorates, where our DFT code's match a calculation with all the electrons."}, "notes": ["A Bader charge is not an oxidation state: in a salt it's usually smaller, and in an alloy it also counts how the atoms share the space.", "Our own script averages the atoms' charges, and gives any maximum of the density on a bond between two like atoms of a non-metal or metalloid to those atoms.", "The remaining notes are on the crystal's structure and ground state.", "In our tests on five chlorides and bromides, the gap in r²SCAN with a U was up to 1.5 eV too narrow.", "r²SCAN+U+rVV10 can choose the wrong magnetic order, or give one to a crystal that really has none."], "caution": "The crystal's structure or ground state is in some doubt; see the notes after the results.", "values": {"mean_charges_e": {"Mn": 1.45, "Pd": 1.02, "Cl": -0.41}, "mean_basin_volumes_Å3": {"Mn": 11.2, "Pd": 12.5, "Cl": 28.5}}, "structure": {"cell": {"a": 6.071, "c": 6.159}, "sites": [["Mn", "1a", 0, 0, 0], ["Pd", "1b", 0, 0, 0.5], ["Cl", "6k", 0.3089, 0, 0.2732]], "relaxed_in": "r²SCAN+U+rVV10 (U = 1.7 eV on Mn)", "starting_structure": "a calculated one from the Alexandria database"}, "ground_state": {"method": "r²SCAN+U+rVV10", "program": "our DFT code", "energy_above_hull_meV_per_atom": 53, "magnetic_order": "antiferromagnetic", "kind_of_order_is_decided_in_this_method": false}, "notes_on_the_results": {"notes": ["The remaining notes are on the crystal's structure and ground state.", "The crystal's relaxation moved far from the starting structure.", "The crystal's relaxation began in space group C2/m with 8 atoms in the primitive cell, and ended within 0.03 Å of the higher symmetry of space group P-31m.", "The crystal lies 53 meV per atom above another structure of this formula, one from our own calculations in space group P-31c.", "The magnetic order is undecided, since the lowest states are too close to rank with confidence.", "The gap depends on the order: in r²SCAN+U+rVV10 and on the same k-points, another state, with a net moment of 5.0 μB per formula unit, has a gap that is 0.26 eV narrower."]}, "run_times": {"this_property": ["Our DFT code, r²SCAN+U+rVV10 single point with Bader charges (16 atoms, 96 k-points, spin-polarised): 32 s on 16 vCPUs (Intel Xeon)."]}}